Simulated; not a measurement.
{"step": "Rh(C2H4)(Cp)* → Rh(C2H4)* + (Cp)*", "abbreviations": {"Cp": "cyclopentadienyl, C5H5"}, "face": "RhAl(110)", "about": "Part of a network of reactions for the thermal atomic layer deposition of RhAl on itself. The slab was cut from the crystal at rev-vdW-DF2's lattice (a = 2.990 Å), and is 6.4 Å thick, with its lowest 50% of atoms held and Al and Rh outermost. In rev-vdW-DF2 it had the lowest surface energy of 8 endings of 5 low-index faces that aren't polar, each in its smallest cell, at chemical potentials midway between those of the film's equilibria with its two neighbouring solids. In rev-vdW-DF2's tests of this slab with Cl, CO and an adatom, a finer k-mesh than the energies' moved an energy of adsorption by up to 0.04 eV (2.3%), a wider cell (where the site was the same) by 0.009 eV (0.5%), and more held layers by 0.06 eV (3.7%), where the percentages are of those energies' mean size.", "method": "Plane-wave PAW DFT in our DFT code. rev-vdW-DF2 made the structures and vibrations, from starts that learned potentials proposed, and r²SCAN+rVV10, optB88-vdW and RPBE are single points on those structures. optB88-vdW is close kin to rev-vdW-DF2, so their agreement shows little, and RPBE has no dispersion, so it binds large fragments too weakly. A star marks what is adsorbed. Each fragment is alone in its cell on a clean face, where a film that grows is crowded and rough. Energies are electronic, with no zero-point energy unless they say so. The slab is Al32Rh32, with its lowest 32 atoms held, in a cell of 1.01 nm² by 25 Å, with a dipole correction. Its k-mesh is 2×2 shifted for structures and 3×3 for energies, which are extrapolated from a Gaussian smearing of 0.2 eV. Each energy had a search for lower electronic states. rev-vdW-DF2's also tested for a magnet, and the other methods have spin only where it found one. Wavenumbers are with the slab held still, so by the reduced mass the stretch of a bond to one of its atoms is too low, by up to about half where that atom is much the lighter. Reactants and products are each at their lowest found, and apart, from runs that aren't among those timed here. Atoms count as bonded within 1.22 times the sum of their covalent radii plus 0.1 Å, and hollows of different stacking aren't told apart.", "search": "The learned potential PET-MAD began 32 scans, and refined the lowest, which it also tried at 24 other places. Another learned potential climbed from 32 copies of the lowest tops. DFT tried 2 of the lowest paths, and a lower one may exist. Moves between sites and conformers are taken to be faster than the step. One calculator jumped between all these structures, which is the likely cause of any warning on its trajectory's energy.", "known_errors": ["Against 15 barriers of small molecules on Ru, Rh, Ir and NiAl, derived from measurements (three are those of functionals that match molecular beams, one of them RPBE), the mean absolute error was 0.41 eV (46% of the mean size) in rev-vdW-DF2, 0.50 (55%) in r²SCAN+rVV10, 0.35 (39%) in optB88-vdW and 0.16 (18%) in RPBE. On average rev-vdW-DF2 put the 7 from the gas 0.56 eV (77%) too low, the 5 splittings on the surface 0.29 eV (31%) too low and the 3 recombinations 0.28 eV (22%) too high. In rev-vdW-DF2, 29 differences between them of over 0.2 eV (0.87 on average) were 58% off, and 86% had the right sign. So rev-vdW-DF2 missed our pass mark (0.2 eV and 25%, with differences under 50% off and 85% right in sign). RPBE met it. Trends between faces are barely tested. No measured case had a halogen, a precursor or a large ligand, or was on Mo or a silicide.", "In all 26 whole reactions that were checked against tabulated enthalpies (of metal halides, carbonyls and RuO₄), all four methods put the way from the gaseous precursor to the film too far uphill, by a mean 1.6 to 1.9 eV a molecule (47% to 57% of the mean size). Their spread doesn't show this error, and how it's shared among the steps is unknown.", "A random 162 steps were searched again on PET-MAD alone, about three times as hard and from another seed. In rev-vdW-DF2 its top was over 0.1 eV lower (about 14% of a typical barrier) in 24, and that much higher in 11. Only 10 of the lower ones were converged saddles that lead to the products, and those were at most 0.5 eV lower.", "As a test of the program alone, VASP made r²SCAN+rVV10 single points on the same structures for 1099 steps of smaller fragments without spin. Its barriers differed from our DFT code's by a mean 0.004 eV (0.6% of their mean size), and by at most 0.03."], "outcome": "The top is a saddle that was converged on DFT's forces, with a negative curvature along its mode. DFT relaxations from its two sides gave the structures before and after it. Those could stop at 0.05 eV/Å, so either may be a shelf and no true minimum.", "top_above_the_reactants_eV": {"rev-vdW-DF2": 0.41, "r²SCAN+rVV10": 0.45, "optB88-vdW": 0.3, "RPBE": 0.27, "range": "0.18 eV, 50% of their mean size (0.15 eV without RPBE)"}, "reaction_energy_eV": {"rev-vdW-DF2": 0.07, "r²SCAN+rVV10": 0.11, "optB88-vdW": 0.0, "RPBE": -0.19, "range": "0.30 eV, of values near zero (0.11 eV without RPBE)", "signs": "differ, but only by RPBE's"}, "rates": {"about": "By transition-state theory, at kT/h over the highest in free energy of the top and the two sides, with no tunnelling, diffusion or count of equivalent paths. Where two fragments meet, a constant is per site, and is to be multiplied by both coverages. The adsorbate's atoms vibrate harmonically on a rigid slab, with imaginary modes and those under 50 cm⁻¹ raised to that, which understates the entropy of what is loosely bound.", "°C": [200, 300, 400], "forward": {"rev-vdW-DF2_zero_point_change_to_the_top_eV": -0.05, "rev-vdW-DF2_prefactor_over_the_top_at_300_°C_per_s": "4.1e+13", "log10_rate_constant_per_s": {"rev-vdW-DF2": [9.7, 10.5, 11.0], "r²SCAN+rVV10": [9.2, 10.0, 10.6], "optB88-vdW": [10.9, 11.4, 11.8], "RPBE": [11.2, 11.6, 12.0], "range": [2.0, 1.6, 1.4], "range_without_RPBE": [1.7, 1.4, 1.2]}}, "backward": {"rev-vdW-DF2_zero_point_change_to_the_top_eV": -0.05, "rev-vdW-DF2_prefactor_over_the_top_at_300_°C_per_s": "2.9e+12", "log10_rate_constant_per_s": {"rev-vdW-DF2": [9.3, 9.9, 10.3], "r²SCAN+rVV10": [9.3, 9.8, 10.2], "optB88-vdW": [9.8, 10.3, 10.6], "RPBE": [8.1, 8.9, 9.4], "range": [1.7, 1.4, 1.2], "range_without_RPBE": [0.5, 0.5, 0.4]}}}, "in_rev-vdW-DF2": {"apart": {"Rh(C2H4)(Cp)*": "Rh to 2 Al and 2 Rh; C to 1 Rh (×2); C to 1 Al and 1 Rh", "Rh(C2H4)*": "Rh to 2 Al and 2 Rh", "(Cp)*": "C to 1 Rh (×3)"}, "along_the_path": {"before": {"eV_against_the_top_on_the_structures_mesh": -0.25, "parting_Rh1–C12_Å": 2.32, "bonded": "Rh to 2 Al and 2 Rh; C to 1 Rh (×2); C to 1 Al"}, "top": {"eV_against_the_top_on_the_structures_mesh": 0.0, "parting_Rh1–C12_Å": 2.98, "bonded": "Rh to 2 Al and 2 Rh; C to 1 Rh (×2); C to 1 Al"}, "after": {"eV_against_the_top_on_the_structures_mesh": -0.24, "parting_Rh1–C12_Å": 3.91, "bonded": "Rh to 2 Al and 2 Rh; C to 1 Al (×2); C to 1 Rh"}}, "at_the_top": {"bonds_to_the_slab_Å": {"Rh1–Al(s)": [2.37, 2.4], "Rh1–Rh(s)": [2.8, 2.82], "C10–Rh(s)": [2.3], "C12–Rh(s)": [2.47], "C14–Al(s)": [2.48]}, "own_bonds_Å": {"Rh1–C2": 2.2, "Rh1–C5": 2.13, "C2–C5": 1.4, "C8–C10": 1.43, "C10–C12": 1.46, "C12–C14": 1.44, "C8–C16": 1.41, "C14–C16": 1.41}, "bader_charge_e": -1.28, "bader_charges_e": {"Rh1": -0.76, "C2": -0.1, "C5": -0.12, "C8": -0.1, "C10": -0.1, "C12": -0.18, "C14": -0.2, "C16": -0.07}, "work_function_eV": {"clean": 5.05, "with_it": 4.26}, "d_band_centre_of_the_bonded_atoms_when_clean_eV": -1.61, "largest_move_of_a_slab_atom_Å": 0.16, "wavenumbers_cm-1": "83i 60 63 77 85 105 113 121 154 162 187 249 352 409 554 570 572 604 723 742 769 792 801 814 853 885 891 908 939 983 1032 1052 1075 1184 1209 1218 1279 1320 1382 1398 1408 1489 2721 2994 3034 3073 3078 3104 3114 3116 3125", "structure_Å": "Rh1 0.00 0.00 1.71; C2 -1.58 0.91 2.94; H3 -2.49 0.32 2.87; H4 -1.70 1.97 2.70; C5 -0.50 0.48 3.72; H6 -0.56 -0.46 4.28; H7 0.25 1.19 4.07; C8 0.80 -4.67 2.52; H9 0.13 -5.50 2.73; C10 0.37 -3.37 2.12; H11 -0.62 -2.97 2.36; C12 1.56 -2.51 2.09; H13 1.54 -1.42 2.33; C14 2.67 -3.35 2.45; H15 3.70 -3.00 2.59; C16 2.20 -4.65 2.70; H17 2.83 -5.50 2.97; Al(s) -0.96 -1.30 -0.06; Al(s) 0.98 1.28 -0.02; Rh(s) -1.72 1.23 -0.16; Rh(s) 1.70 -1.33 -0.07; Rh(s) 0.02 -3.70 -0.13; Al(s) 2.70 -3.70 0.00"}}, "run_times": ["a search for a fragment's poses with the learned potential PET-MAD (81 atoms): 723 s on 16 vCPUs (Intel Xeon).", "a search for a step's saddles with the learned potential PET-MAD (81 atoms): 1,122 s on 16 vCPUs (AMD EPYC).", "rev-vdW-DF2 search for a saddle and its ends in our DFT code, with the learned potential PET-MAD choosing the steps, 3 runs (81 atoms): 226 to 293 s each on 16 vCPUs (AMD EPYC).", "rev-vdW-DF2 relaxation of a slab in our DFT code (64 atoms): 21 s on 16 vCPUs (AMD EPYC).", "rev-vdW-DF2 single point on a slab in our DFT code, with a search for lower electronic states, 3 runs (64 to 81 atoms): 12 to 215 s each on 16 vCPUs (AMD EPYC).", "r²SCAN+rVV10 single point on a slab in our DFT code, with a search for lower electronic states, 2 runs (64 to 81 atoms): 72 to 159 s each on 16 vCPUs (AMD EPYC).", "optB88-vdW single point on a slab in our DFT code, with a search for lower electronic states, 2 runs (64 to 81 atoms): 21 to 41 s each on 16 vCPUs (AMD EPYC).", "RPBE single point on a slab in our DFT code, with a search for lower electronic states, 2 runs (64 to 81 atoms): 18 to 28 s each on 16 vCPUs (AMD EPYC).", "searches for saddles and their ends with a learned potential, and not DFT (81 atoms): 8 s on one shared H100.", "rev-vdW-DF2 force constants of an adsorbate by finite differences in our DFT code, 3 runs (81 atoms): 329 to 565 s each on 16 vCPUs (AMD EPYC)."]}